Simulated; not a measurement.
{"film": "amorphous In–Ga–Sn oxide (In:Ga:Sn = 4:1:1)", "atoms_in_a_cell": {"In": 40, "Ga": 10, "Sn": 10, "O": 95}, "method": "Plane-wave PAW calculations in our DFT code, on periodic amorphous cells of 52 to 72 metal atoms, which a learned potential quenched and r²SCAN relaxed. The other methods are single points there, and the nuclei are at rest. DD-PBE0 has 1/ε∞ of exact exchange, and HISS is a double range-separated hybrid. DD-RSH-CAM has Thomas and Fermi's range here, counting any filled outer d shells, which isn't fitted to ε(q) as the published method's is. In the gaps that share is 0.254 and that range 1.28 Å⁻¹, while for ε∞ DD-PBE0's share is 1.11 over r²SCAN's ε∞ of the cell. The structures are from the one k-point (¼, ¼, ¼), and the levels and masses from a 2×2×2 mesh that includes Γ. Permittivities are by perturbation theory, with the field on a shifted 2×2×2 mesh in r²SCAN, and at that one k-point in DD-PBE0, which lowered a hybrid's ε∞ by 1% in a cell of InGaZnO₄. The middle of the smooth cutoff is at 540 eV, or 510 in the hybrids and 570 in TASK, and the ageing's trials were at 330.", "film's_making": "The film is modelled by 6 cubic and periodic cells of 155 atoms, with no surface and no hydrogen of their own. They're fully oxidised (In at +3, Ga at +3, Sn at +4), so no cation dopes them, and they have no carriers. A learned potential cooled each from a melt, at 30 K/ps from 1,900 to 700 K, at no pressure. Its cations began mixed at random, and cells so small can't show whether they would separate. r²SCAN relaxed the cells to zero pressure, though a cube keeps a shear stress, mostly of 1 to 2 GPa, and aged them: it put a vacancy (neutral, and +2) or a proton at each O, or a hydride beside each metal atom, relaxed, undid that and relaxed again, and kept forms that were over 0.04 eV lower with no O–O or metal–metal bond. A wider search can still find lower ones. A sputtered or ALD film isn't made so, and its structure may differ.", "definitions": "The gap is from the highest filled level to the lowest empty one. The former is a localised tail state, so it isn't a Tauc gap. An edge's zero is the electrostatic potential within 0.5 Å of the O nuclei, less the free atom's, as a mean. It depends on the PAW datasets, so only changes between films in one method mean anything. Those aren't band offsets, since the zero moves with O's neighbours, as a core level does. The mass is the mean of three at the conduction band's minimum, with no carriers. The ions' part is harmonic and at fixed strain, and one soft mode can raise it greatly, so a film's is its cells' median. A metal atom is bonded to each O within 2.65 Å for In, 2.4 Å for Ga and 2.6 Å for Sn. The number of atoms that a state is spread over is the inverse of the sum of their shares' squares. Bragg strength is the mean of the three largest |⟨exp(ik·r)⟩|², and crystal-like atoms are counted by Steinhardt's q₆, each for the more ordered of the cations and the anions. A cell that passed 0.35 or 25% was dropped.", "known_errors": "The following tests are of the same methods in amorphous In–Ga–Zn oxides, and not in this film. In one cell of InGaZnO₄, Γ alone gave gaps within 0.05 eV (1.1%) of this mesh's in r²SCAN, TASK, HSE06, PBE0, DD-RSH-CAM and G₀W₀, and finer meshes raised r²SCAN's ε∞ by 0.4%. G₀W₀'s gap there, at Γ, was 21% wider from HSE06 than from r²SCAN. Before any ageing, eight cells of InGaZnO₄ that were three times as large had mean gaps at Γ 11 ± 4% narrower in r²SCAN and 7 ± 2% in HSE06 than eight of 168 atoms (with standard errors). So the gap isn't converged in size, probably since a larger cell holds a deeper tail state. In r²SCAN those cells were 1.3 ± 0.8% denser, and their mean bonds 0.1 to 0.2% longer. For ten cells drawn at random across the films, r²SCAN in VASP (at 600 eV, with its own PAW datasets) gave gaps at Γ 1.2 to 2.7% narrower than our DFT code's, and pressures of 0.8 to 1.1 GPa, which our DFT code's stiffnesses turn into 0.8 to 1.2% more volume. With harder datasets, at 750 eV and Γ alone, one of them had −0.6 GPa.", "lab_check": "Measured amorphous oxides with Sn, Si or Mg were compared with the nearest of our films, or with a mean of two. Films with W, Al, Hf or any other added cation weren't checked, nor were any masses, edges or permittivities. Four densities, of In–Si and In–Sn oxides, were 7.2% off in r²SCAN (root mean square), and their changes by 60% of the measured ones, which misses our bars of 5 and 50%. In–Si's three were 5 to 9% too high and In–Sn's 4% too low, but they were measured in different ways. With no bar set, ours were 16 and 21% denser than an ALD Sn–Zn oxide and SnO₂ from solution. The peaks of nine In–O, Sn–O and Zn–O bond lengths were 0.8% off (root mean square), within our bar of 2%. Against six measured gaps of oxides with Sn or Mg, HSE06's were 17 to 45% too narrow (31% on average), which misses our bar of 15%, r²SCAN's 63% and TASK's 36%, while DD-RSH-CAM's were on average 18% too wide. HISS's and DD-PBE0's were 12 and 15% off, either way (root mean squares). No method gave the changes from film to film better than guessing none, though the papers' ways of reading a gap differ by about as much as their films do. A measured gap is an extrapolated onset, which leaves out the tail states that set these.", "cell": 6, "structure_in_r²SCAN": {"cube's_side_Å": 12.5734, "positions_Å": ["In 3.573 3.877 2.477", "In 4.318 0.414 3.219", "In 9.032 4.383 4.975", "In 0.092 3.401 0.545", "In 9.999 0.964 6.410", "In 7.251 3.244 2.112", "In 10.599 2.035 9.840", "In 7.205 0.893 7.808", "In 10.962 11.603 3.630", "In 4.478 6.500 0.407", "In 1.465 1.092 8.079", "In 4.684 7.412 6.788", "In 2.597 3.368 5.713", "In 7.822 5.986 12.093", "In 2.198 12.440 1.068", "In 10.318 11.297 10.471", "In 7.229 4.921 7.713", "In 8.297 8.331 9.466", "In 4.490 2.919 8.236", "In 12.147 8.356 3.477", "In 10.434 2.263 3.257", "In 11.682 8.725 9.078", "In 12.204 11.237 7.028", "In 1.983 7.540 10.686", "In 0.439 4.845 3.902", "In 6.891 2.740 10.773", "In 10.206 5.617 9.209", "In 0.932 4.475 9.597", "In 1.467 10.805 10.548", "In 0.873 0.856 4.800", "In 5.682 2.868 5.074", "In 12.099 3.513 6.744", "In 11.108 6.948 12.021", "In 5.037 8.949 10.869", "In 2.986 9.332 1.559", "In 11.234 0.474 0.438", "In 8.623 10.253 6.522", "In 5.631 9.817 4.203", "In 0.998 6.349 1.090", "In 4.398 0.126 10.176", "Ga 3.536 3.582 11.393", "Ga 2.473 10.076 7.529", "Ga 7.104 11.514 10.719", "Ga 5.114 5.678 9.851", "Ga 5.630 10.934 0.896", "Ga 1.854 10.711 4.275", "Ga 9.897 3.667 12.191", "Ga 5.143 1.445 0.309", "Ga 4.094 12.530 6.330", "Ga 1.213 1.379 11.114", "Sn 6.191 6.279 3.171", "Sn 7.486 12.487 3.958", "Sn 8.795 8.800 3.596", "Sn 10.246 7.394 6.392", "Sn 8.524 9.165 0.186", "Sn 0.849 7.028 6.971", "Sn 12.196 9.965 0.255", "Sn 5.557 10.137 7.982", "Sn 9.835 5.742 2.181", "Sn 3.134 6.912 4.073", "O 2.629 4.899 4.197", "O 11.535 5.427 1.003", "O 1.413 3.284 7.792", "O 6.579 3.085 8.672", "O 5.282 12.333 12.228", "O 3.764 2.398 4.077", "O 7.267 10.743 12.418", "O 2.542 1.051 6.200", "O 0.621 6.021 11.444", "O 0.275 8.923 10.869", "O 2.168 12.413 3.380", "O 1.715 3.203 11.216", "O 3.826 8.930 8.017", "O 3.783 8.835 3.519", "O 5.043 6.571 4.878", "O 1.564 6.369 8.831", "O 11.583 11.367 1.580", "O 7.458 8.028 11.463", "O 6.395 4.908 10.958", "O 3.817 4.462 0.383", "O 12.253 11.544 11.486", "O 2.484 0.021 11.284", "O 8.258 6.196 8.931", "O 8.750 4.411 0.960", "O 6.412 6.222 1.101", "O 10.277 11.500 6.113", "O 3.272 1.489 9.081", "O 8.556 2.901 3.595", "O 8.914 2.968 10.795", "O 4.734 2.196 11.209", "O 10.616 9.678 4.018", "O 10.896 4.490 3.501", "O 7.178 11.280 7.622", "O 1.348 4.292 1.888", "O 6.248 11.365 2.621", "O 5.810 9.143 6.212", "O 5.714 4.211 3.161", "O 9.277 7.190 0.705", "O 3.775 4.383 9.744", "O 9.794 5.380 11.298", "O 4.274 6.942 10.900", "O 4.914 9.204 0.409", "O 8.680 8.230 5.510", "O 5.468 5.996 8.096", "O 2.967 9.376 10.519", "O 12.272 0.893 6.791", "O 7.976 0.764 5.779", "O 10.300 9.736 12.017", "O 9.627 8.807 7.799", "O 1.241 9.567 3.011", "O 7.799 10.556 4.590", "O 9.302 0.259 3.208", "O 2.564 7.525 0.412", "O 0.362 5.308 6.020", "O 11.554 6.878 7.985", "O 9.326 1.255 8.338", "O 4.124 6.245 2.447", "O 4.202 11.636 7.938", "O 11.923 0.904 3.405", "O 4.364 3.951 6.485", "O 0.846 8.999 7.659", "O 10.452 2.830 5.644", "O 10.282 7.283 3.343", "O 1.478 11.455 8.425", "O 7.221 3.999 5.924", "O 10.744 2.432 1.134", "O 1.594 10.482 0.383", "O 6.746 2.309 0.380", "O 11.569 3.273 11.391", "O 6.823 8.216 3.288", "O 9.599 5.531 6.605", "O 1.088 6.812 3.218", "O 5.348 1.392 6.791", "O 11.448 3.969 8.772", "O 12.027 7.842 5.581", "O 8.148 5.656 3.413", "O 0.090 1.267 9.700", "O 5.461 10.844 10.054", "O 6.697 0.621 9.947", "O 0.709 2.951 4.909", "O 8.470 10.489 10.001", "O 3.709 1.603 1.440", "O 2.800 10.734 5.830", "O 5.073 11.902 4.876", "O 12.166 8.110 1.029", "O 8.800 9.839 1.956", "O 0.225 11.328 5.022", "O 2.614 7.295 5.990", "O 6.272 1.465 3.415", "O 6.266 8.571 9.058", "O 0.703 1.275 0.374", "O 10.020 0.549 11.335", "O 3.854 11.323 1.742", "O 10.291 7.650 10.214", "O 11.363 10.735 8.820"], "greatest_shear_stress_from_being_held_cubic_GPa": 0.7}, "network_in_r²SCAN": {"percent_of_atoms_by_their_number_of_bonds": {"In": {"4": 2, "5": 28, "6": 62, "7": 8}, "Ga": {"4": 60, "5": 40}, "Sn": {"5": 30, "6": 70}, "O": {"2": 2, "3": 48, "4": 48, "5": 1}}, "bonds'_quartiles_Å": {"In–O": [2.118, 2.186, 2.251], "Ga–O": [1.845, 1.876, 1.918], "Sn–O": [2.024, 2.074, 2.107]}, "percent_of_linked_polyhedra_that_share": {"a corner": 73, "an edge": 26, "a face": 1}, "radius_of_a_cell's_widest_void_to_the_nuclei_Å": 2.5, "Bragg_strength": 0.21, "percent_of_crystal-like_atoms": 1, "mean_Bader_charges_e": {"In": 1.95, "Ga": 1.93, "Sn": 2.54, "O": -1.29}}, "edge_states_in_HSE06": {"highest_filled": {"atoms_that_it_is_spread_over": 4, "percent_on": {"In": 3, "Ga": 1, "Sn": 1, "O": 96}}, "lowest_empty": {"atoms_that_it_is_spread_over": 138, "percent_on": {"In": 35, "Ga": 5, "Sn": 7, "O": 53}}}, "warnings_on_these_values": ["permittivities: soft_polar_mode", "DD-PBE0's ε∞: coarse_field_mesh"], "values": {"gap, in eV": {"r²SCAN": 1.16, "TASK": 2.06, "HSE06": 2.16, "HISS": 3.15, "DD-PBE0": 2.89, "DD-RSH-CAM": 3.65}, "valence edge against a reference at the O atoms, in eV": {"r²SCAN": -10.33, "TASK": -10.87, "HSE06": -11.09, "HISS": -12.17, "DD-PBE0": -11.53, "DD-RSH-CAM": -12.3}, "conduction edge against a reference at the O atoms, in eV": {"r²SCAN": -9.17, "TASK": -8.81, "HSE06": -8.93, "HISS": -9.01, "DD-PBE0": -8.64, "DD-RSH-CAM": -8.66}, "electron's effective mass, in m₀": {"r²SCAN": 0.206, "TASK": 0.253, "HSE06": 0.225}, "optical permittivity ε∞": {"r²SCAN": 4.4, "DD-PBE0": 3.98}, "ions' part of the static permittivity": {"r²SCAN": 11.9}, "density, in g/cm³": {"r²SCAN": 6.68}, "mean In–O bond, in Å": {"r²SCAN": 2.201}, "mean Ga–O bond, in Å": {"r²SCAN": 1.904}, "mean Sn–O bond, in Å": {"r²SCAN": 2.074}, "mean number of bonds of In": {"r²SCAN": 5.75}, "mean number of bonds of Ga": {"r²SCAN": 4.4}, "mean number of bonds of Sn": {"r²SCAN": 5.7}, "mean number of bonds of O": {"r²SCAN": 3.48}}, "ageing_in_r²SCAN": {"trials": 729, "distinct_lower_forms_found,_summed_over_their_rounds": 11, "lower_forms_taken": 2, "each_cell's_fall_in_energy_eV": [0.81], "like_trials_afterwards_at_random_sites": 24, "falls_of_over_0.04_eV_in_those": []}, "note_on_the_runs": "A run of the ageing, or of its test, holds up to about 50 relaxations, of which only the longest gives the steps and atoms below. A figure in a warning there is one run's.", "run_times": ["anneals by molecular dynamics, and relaxations with a learned potential, and not DFT, 3 runs (155 atoms): 84 to 884 s each on one shared H100.", "r²SCAN relaxation of the atoms and the volume, in our DFT code, 3 runs (155 atoms): 62 to 104 s each on 16 vCPUs (AMD EPYC, Intel Xeon).", "rough r²SCAN relaxations that age the cell, in our DFT code, 243 runs (154 to 156 atoms): 223 to 3,676 s each on 8 vCPUs (AMD EPYC, Intel Xeon).", "r²SCAN relaxations of the ageing's lower forms, in our DFT code, 2 runs (155 atoms): 117 to 282 s each on 16 vCPUs (Intel Xeon).", "permittivities by perturbation theory, in r²SCAN and then DD-PBE0, in our DFT code (155 atoms): 75 s on one H100.", "single points in r²SCAN, TASK, HSE06, HISS, DD-PBE0, DD-RSH-CAM, with the search for lower states, in our DFT code (155 atoms): 177 s on one H100.", "effective masses by perturbation theory, in r²SCAN, TASK and HSE06, in our DFT code (155 atoms): 24 s on one H100.", "r²SCAN relaxations that test the cell's ageing, in our DFT code (154 atoms): 2,808 s on 16 vCPUs (Intel Xeon)."]}